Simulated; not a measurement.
{"formula": "Zr5C3N2", "space_group": "R-3m", "property": "Bader charges", "method": {"name": "r²SCAN, with Bader's analysis of the density", "program": "our DFT code", "known_error": "In our tests on over 100 crystals, our DFT code's and VASP's mean charges of an element differed by 0.01 e in the median, and by about 0.3 e at most, in perchlorates, where our DFT code's match a calculation with all the electrons."}, "notes": ["Sites are numbered by element in the order of the structure's list, and are given only where an element's atoms differ by 0.05 e or more.", "A Bader charge is not an oxidation state: in a salt it's usually smaller, and in an alloy it also counts how the atoms share the space.", "Our own script averages the atoms' charges, and gives any maximum of the density on a bond between two like atoms of a non-metal or metalloid to those atoms.", "Electrons between the atoms, as in an electride, count as an atom's unless the density has a maximum there."], "values": {"mean_charges_e": {"Zr": 2.03, "C": -2.12, "N": -1.89}, "charges_of_unlike_sites_e": {"Zr1": 1.97, "Zr2": 2.03, "Zr3": 2.05, "C1": -2.15, "C2": -2.1}, "mean_basin_volumes_Å3": {"Zr": 11.4, "C": 14.3, "N": 13.3}}, "structure": {"cell": {"a": 3.296, "c": 40.453}, "sites": [["Zr", "3a", 0, 0, 0], ["Zr", "6c", 0, 0, 0.1994], ["Zr", "6c", 0, 0, 0.3995], ["C", "3b", 0, 0, 0.5], ["C", "6c", 0, 0, 0.2988], ["N", "6c", 0, 0, 0.1002]], "relaxed_in": "r²SCAN", "starting_structure": "a calculated one, made by putting other elements into a structure from the Materials Project or the Crystallography Open Database and relaxing it with the learned potential PET-OMat"}, "ground_state": {"method": "r²SCAN", "program": "our DFT code", "energy_above_hull_meV_per_atom": 8, "magnetic_order": "none"}, "run_times": {"this_property": ["Our DFT code, r²SCAN single point with Bader charges (10 atoms, 675 k-points): 14 s on 4 vCPUs (AMD EPYC)."]}}